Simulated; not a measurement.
{"formula": "Au3Ga2Bi", "space_group": "Pmmn", "property": "Mössbauer parameters", "of": {"nucleus": "197Au"}, "method": {"name": "r²SCAN", "program": "dft", "known_error": "Those of linear gold(I) were 11 to 38% too small, and those of square-planar gold(III) up to 1.9 mm/s off, most of all where the measured one is near zero."}, "notes": ["Spin–orbit coupling is left out, which can move the gradients at and beside Au and Bi. In our tests it moved some heavy elements' by next to nothing, and Bi's in Bi₂Se₃ by over half.", "The line was fitted to shifts from −1.47 to +2.45 mm/s, so one outside that range may be further off."], "values": {"sites": {"Au1": {"isomer_shift_mm_per_s": null, "quadrupole_splitting_mm_per_s": -2.61, "Vzz_1e21_V_per_m2": -22.5, "asymmetry": 0.78, "Vzz_axis": "along b"}, "Au2": {"isomer_shift_mm_per_s": null, "quadrupole_splitting_mm_per_s": -2.22, "Vzz_1e21_V_per_m2": -19.5, "asymmetry": 0.67, "Vzz_axis": "at 27° to its shortest bond (to Ga)"}}}, "structure": {"origin_choice": 2, "cell": {"a": 3.758, "b": 12.852, "c": 5.148}, "sites": [["Au", "2a", 0.25, 0.25, 0.1698], ["Au", "4e", 0.25, 0.0708, 0.8251], ["Ga", "4e", 0.25, 0.0595, 0.332], ["Bi", "2b", 0.25, 0.75, 0.3289]], "relaxed_in": "r²SCAN", "starting_structure": "a calculated one from the Alexandria database"}, "ground_state": {"method": "r²SCAN", "program": "dft", "energy_above_hull_meV_per_atom": 39, "magnetic_order": "none"}, "notes_on_the_results": {"notes": ["The parameters are for atoms at rest. Velocities are for the γ ray of 77.3 keV. The splitting has the sign of eQVzz, for the ground level's tabulated quadrupole moment Q of +547 mb (Stone, IAEA, INDC(NDS)-0833, 2021). A site's number counts its element's sites in the structure's order.", "At Au1 the isomer shift comes out as +2.69 mm/s.", "At Au2 the isomer shift comes out as +3.41 mm/s.", "By Löwdin's projections in the DFT code, Au1's d orbitals hold 9.67 electrons, and dxy + dx²−y² − (dxz + dyz)/2 − dz² is +0.08, with z along the axis of Vzz; Au2's d orbitals hold 9.60 electrons, and dxy + dx²−y² − (dxz + dyz)/2 − dz² is +0.06, with z along the axis of Vzz. These counts move charge from anions to cations, so they compare only between sites with like neighbours, and to about 0.03 electron. A positive imbalance makes Vzz more positive, but uneven p orbitals, which aren't counted, often outweigh it.", "The isomer shift is against a source in Pt, from the density at the nucleus by a straight line that is fitted to the measured shifts of 12 sites. It misses those by nearly a fifth of their range, so the shift isn't given as a value."]}, "run_times": {"this_property": ["r²SCAN single point with electric field gradients (12 atoms, 792 k-points): 40 s on 4 vCPUs (Intel Xeon).", "r²SCAN single point with electric field gradients on a coarser k-mesh as a check (12 atoms, 360 k-points): 38 s on 4 vCPUs (Intel Xeon).", "r²SCAN single point (12 atoms, 360 k-points): 14 s on 16 vCPUs (AMD EPYC).", "Together these used 8.9 vCPU-minutes."]}}